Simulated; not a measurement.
{"film": "amorphous Ga–Zn oxide (Ga:Zn = 1:5)", "defect": "two H in an oxygen vacancy", "method": "Plane-wave PAW DFT in VASP 6.6.1, with the potentials In_d, Ga_d_GW, Zn, O and H, at 450 eV, in a periodic amorphous cell of about 72 metal atoms, made self-consistent at the one k-point (¼, ¼, ¼). Each run begins with a rough one in PBEsol, which in a charged cell gives a BRMIX warning, as it starts from neutral atoms. Every run is a single point at a structure that r²SCAN relaxed in our DFT code, in a cell that a learned potential had quenched. A defect's structure is a minimum from a search about one site. It needn't be the lowest there, nor its charge the stable one. The cell has one defect for about 100 O, and a uniform background cancels any charge. Its O are matched to the perfect film's by the least movement, which also names any vacant site, and a distance from the defect is from the nearest of that site and its H. r²SCAN and LAK are meta-GGAs, and HSE06 is a screened hybrid. A quadrupole coupling, as NMR sees it, is C_Q = eQV_zz/h, where V_zz is the largest principal value in size of the electric field gradient at the nucleus, with the atoms at rest and no spin. η is that tensor's asymmetry, from 0 to 1, and near 1 the sign of C_Q means little. Q is 2.85783 for ²H, −25.58 for ¹⁷O, 772 for ¹¹⁵In, 107 for ⁷¹Ga and 122 for ⁶⁷Zn, in mb (Pyykkö, Mol. Phys. 116, 1328, 2018), the last good to 8%. The cores are frozen, so their polarisation is left out. The atoms described are any H, any hydroxyl's O, the nearest metal to any H on metal and, where electrons are trapped, the nearby metal or pair of metals whose spheres gain most s electrons in r²SCAN. Beside an H, those must also match the metals that hold the electrons in our DFT code. If that leaves no O or no metal, the most changed one is added, which is that within 4 Å whose 1s level the defect moves most, up or down. In, Ga and Zn count as bonded to O within 2.65, 2.35 and 2.5 Å, and to H within 2.45, 2.2 and 2.25, and H to O within 1.3.", "film's_making": "The film is modelled by 7 cubic, periodic and stoichiometric cells of 150 atoms, with no surface and no hydrogen of their own. A learned potential cooled each from a melt, at 30 K/ps from 1,900 to 700 K, at no pressure. Most compositions were cooled more slowly, but those like this one then tend to crystallise. 1 more of this film's cells was dropped for beginning to crystallise. r²SCAN relaxed the cells to zero pressure, though a cube keeps a shear stress of about 1 GPa, and aged them: it put a vacancy (neutral, and +2) or a proton at each O, or a hydride beside each metal atom, relaxed, undid that and relaxed again, and kept any form that was over 0.04 eV lower with no O–O or metal–metal bond. A wider search can still find lower ones. A sputtered or ALD film isn't made so, and its structure may differ.", "known_errors": "Against PySCF's r²SCAN with all electrons in 11 small molecules, the gradients at In, Ga and Zn were on average 10 to 12% too small with the usual potentials, and 2 to 4% with semicore ones, which free the next s and p shells. With either they were about 4% too small at O, and 3% too large at H. In four cells of amorphous InGaZnO₄, semicore potentials raised In's by 10%, Ga's by 9% and Zn's by 4%. No value here is corrected for that. In five defects' cells with the usual potentials, a cutoff of 600 eV or four k-points moved an element's in r²SCAN by under 1% on average. No larger cell was tried, and no second code has repeated a film.", "lab_check": "Against seven measured couplings of Zn, Ga and O in crystalline oxides and hydroxides, r²SCAN's median miss was 20%, which misses our bar of 15%, LAK's 20% and HSE06's 18%. r²SCAN's were 20 to 26% too small at three Ga, 43% at the one Zn, and up to 17% too large at three O. With semicore potentials, which we tried afterwards, its median miss was 18%. We found none at In or H, or in a film.", "series": "Quadrupole couplings: pairs of H in oxygen vacancies in amorphous Ga–Zn oxide (Ga:Zn = 1:5)", "cell": {"name": "cell 4, site 130", "atoms_with_no_defect": "Ga12 Zn60 O78", "side_Å": 12.46, "film's_density_g/cm³": 5.27}, "charge": "0", "hydrogen_is": "two H on metals", "metals_about_the_vacant_site_in_the_perfect_film": "GaZn3", "atoms_within_4_Å_of_the_defect_or_described_below,_by_their_numbers_in_this_cell,_xyz_in_Å": "the vacant site: 1.68 0.42 0.38; H 149: 0.00 0.00 0.00; H 150: 2.12 0.96 0.26; Ga 6: 0.47 -1.02 1.11; Zn 18: 1.70 0.27 -1.20; Zn 70: 1.45 2.59 0.93; Zn 52: 3.75 -0.20 0.68; O 81: 2.14 -1.18 1.88; O 106: 4.41 0.93 -0.79; O 109: 2.98 3.44 0.09; Ga 8: 3.55 2.49 -1.37; O 114: -0.72 -0.88 2.52; O 100: 2.21 1.68 -2.41; O 119: -0.18 -2.69 0.66; O 131: 1.42 -1.40 -1.97; Zn 17: -2.06 0.29 1.89; O 134: -0.43 2.75 0.39; O 82: 1.27 2.37 2.87; O 74: 4.34 0.17 2.50; O 94: -3.29 -0.05 0.55; O 87: 3.82 -2.22 -0.04; Zn 21: -3.20 0.49 -1.30; Ga 1: -0.25 -3.56 -0.92; Ga 11: 3.19 -0.96 3.48; Ga 0: -1.18 3.33 -1.17; O 113: -2.49 2.22 -1.95; Zn 54: 3.10 -3.03 1.55; Zn 56: 2.71 -2.78 -1.64; Zn 28: -1.15 -2.98 2.38; Zn 12: 0.55 -1.48 -3.67", "nuclei": [{"nucleus": "²H of atom 149", "is": "an H on metal", "neighbours_(and_how_many_O_each_metal_has)": "Ga at 1.58 Å (3 O), Zn at 2.10 Å (2 O); nearest O at 2.77 and 2.77 Å", "C_Q_MHz": {"r²SCAN": 0.067, "LAK": 0.069, "HSE06": 0.068}, "η": {"r²SCAN": 0.23, "LAK": 0.24, "HSE06": 0.25}}, {"nucleus": "²H of atom 150", "is": "an H on metal", "neighbours_(and_how_many_O_each_metal_has)": "Zn at 1.67 Å (2 O), Zn at 1.88 Å (3 O), Zn at 2.04 Å (4 O); nearest O at 2.52 and 2.64 Å", "C_Q_MHz": {"r²SCAN": 0.039, "LAK": 0.04, "HSE06": 0.042}, "η": {"r²SCAN": 0.64, "LAK": 0.64, "HSE06": 0.7}}, {"nucleus": "¹⁷O of atom 74", "is": "the most changed O within 4 Å", "neighbours_(and_how_many_O_each_metal_has)": "Ga at 1.89 Å (5 O), Zn at 1.90 Å (4 O), Zn at 1.94 Å (4 O)", "from_the_defect_Å": 3.25, "in_the_perfect_film": "Ga at 1.85 Å (4 O), Zn at 1.93 Å (4 O), Zn at 1.93 Å (4 O)", "moved_from_there_Å": 0.07, "in_the_perfect_film_in_r²SCAN": {"C_Q_MHz": 4.31, "η": 0.43}, "C_Q_MHz": {"r²SCAN": 4.07, "LAK": 3.75, "HSE06": 4.22}, "η": {"r²SCAN": 0.35, "LAK": 0.35, "HSE06": 0.34}}, {"nucleus": "⁷¹Ga of atom 6", "is": "the nearest metal to an H on metal", "neighbours": "O at 1.84, 1.84 and 1.86 Å; H at 1.58 Å; nearest metal Zn at 2.84 Å", "from_the_defect_Å": 1.58, "in_the_perfect_film": "O at 1.83, 1.84, 1.85 and 1.86 Å; nearest metal Zn at 2.84 Å", "moved_from_there_Å": 0.38, "in_the_perfect_film_in_r²SCAN": {"C_Q_MHz": -16.8, "η": 0.68}, "C_Q_MHz": {"r²SCAN": -17.1, "LAK": -17.0, "HSE06": -17.5}, "η": {"r²SCAN": 0.66, "LAK": 0.66, "HSE06": 0.68}}, {"nucleus": "⁶⁷Zn of atom 18", "is": "the nearest metal to an H on metal", "neighbours": "O at 1.86 and 1.92 Å; H at 1.67 and 2.10 Å; nearest metal Zn at 2.82 Å", "from_the_defect_Å": 1.59, "in_the_perfect_film": "O at 1.84, 1.88, 1.96 and 2.46 Å; nearest metal Ga at 2.85 Å", "moved_from_there_Å": 0.38, "in_the_perfect_film_in_r²SCAN": {"C_Q_MHz": 47.1, "η": 0.47}, "C_Q_MHz": {"r²SCAN": 45.0, "LAK": 45.8, "HSE06": 46.2}, "η": {"r²SCAN": 0.52, "LAK": 0.51, "HSE06": 0.54}}], "other_atoms_within_4_Å": {"columns": "the atom (and its neighbours), its distance from the defect in Å, C_Q in MHz in the perfect film in r²SCAN, the same here in r²SCAN, LAK and HSE06, and η here in r²SCAN", "rows": ["Zn 70 (3 O and 1 H, was 4 O) 1.88 12.5 26.6 27.0 27.0 0.59", "Zn 52 (4 O and 1 H, was 4 O) 2.04 -20.6 23.3 23.7 23.6 0.82", "O 81 (Ga2Zn2, was Ga2Zn) 2.25 -4.66 -4.63 -4.45 -4.82 0.42", "O 106 (GaZn2, was GaZn3) 2.52 4.00 4.96 4.60 5.16 0.53", "O 109 (GaZn2) 2.64 5.66 5.72 5.26 5.93 0.07", "Ga 8 (4 O) 2.66 18.2 14.8 14.7 15.2 0.23", "O 114 (GaZn3) 2.77 3.90 3.01 2.85 3.13 0.41", "O 100 (Ga2Zn) 2.77 4.83 5.22 4.81 5.39 0.52", "O 119 (Ga2Zn) 2.77 5.03 4.98 4.60 5.19 0.47", "O 131 (Zn3) 2.80 3.21 4.35 4.06 4.49 0.10", "Zn 17 (3 O) 2.81 57.6 58.7 59.7 59.1 0.11", "O 134 (GaZn2) 2.82 4.09 4.83 4.49 4.98 0.38", "O 82 (Zn4) 3.08 -1.54 -1.92 -1.76 -2.03 0.51", "O 94 (Zn4) 3.34 2.12 2.09 1.95 2.18 0.67", "O 87 (Zn4) 3.42 -1.56 1.70 1.65 1.72 0.80", "Zn 21 (4 O) 3.49 23.7 20.8 21.3 21.2 0.60", "Ga 1 (4 O) 3.69 16.5 16.3 16.3 16.8 0.23", "Ga 11 (5 O, was 4 O) 3.72 9.6 8.2 8.3 8.5 0.61", "Ga 0 (4 O) 3.72 -19.6 -17.3 -17.3 -18.3 0.07", "O 113 (GaZn3) 3.86 -2.73 -2.58 -2.34 -2.74 0.91", "Zn 54 (4 O, was 3 O) 3.91 40.3 -38.5 -38.7 -40.9 0.48", "Zn 56 (4 O) 3.92 -13.4 -12.6 -12.7 -13.3 0.91", "Zn 28 (4 O) 3.98 29.2 26.9 27.3 27.4 0.70", "Zn 12 (4 O) 4.00 -22.2 -21.9 -22.1 -22.9 0.52"]}, "run_times": ["r²SCAN ground state, with core levels and field gradients, in VASP, 2 runs (150 to 151 atoms): 467 to 489 s each on 16 vCPUs (AMD EPYC).", "LAK ground state, with core levels and field gradients, in VASP (151 atoms): 603 s on 16 vCPUs (AMD EPYC).", "HSE06 ground state, with core levels and field gradients, in VASP (151 atoms): 2,393 s on 16 vCPUs (AMD EPYC)."]}